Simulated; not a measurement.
{"formula": "Sr2VS4", "space_group": "Pnma", "property": "electric field gradients and quadrupole couplings", "method": {"name": "r²SCAN", "program": "dft", "known_error": "In our tests on 74 crystals, none a known magnet or with a U, 83 quadrupole couplings lay typically 10% from the measured ones, but small ones can be far off, and in four salts with nearly degenerate d orbitals Fe's Mössbauer splittings were mostly 1.6 to 3 times too large."}, "notes": ["The gradients are for atoms at rest. Vzz is the tensor's principal value of largest size. A coupling is the size of eQVzz/h, for the isotope's tabulated quadrupole moment Q (Stone, IAEA, INDC(NDS)-0833, 2021). A site's number counts its element's sites in the structure's order.", "The gradients are those of the magnetic state, whose order, uneven filling of the orbitals or slight distortion can give a site a gradient or an asymmetry that the structure's symmetry forbids. Where it makes a site's atoms differ, the largest is given. An NQR line leaves out the hyperfine field of that order, which would split it.", "The remaining notes are on the crystal's structure and ground state.", "Without a U, r²SCAN can turn an insulating sulfide or selenide with moments into a metal, as r²SCAN did GaV₄S₈ in our tests, though most such metals had no gap in HSE06 either.", "r²SCAN can give a metal moments that are too large, or that the real one lacks, and can choose the wrong order."], "caution": "Some of these results are doubtful; see the notes after them.", "values": {"sites": {"Sr1": {"Vzz_1e21_V_per_m2": 4.17, "asymmetry": 0.73, "isotope": "87Sr", "quadrupole_coupling_size_MHz": 30.8, "highest_NQR_line_MHz": 4.9}, "Sr2": {"Vzz_1e21_V_per_m2": -3.82, "asymmetry": 0.87, "isotope": "87Sr", "quadrupole_coupling_size_MHz": 28.1, "highest_NQR_line_MHz": 4.39}, "V": {"Vzz_1e21_V_per_m2": 4.35, "asymmetry": 0.46, "Vzz_axis": "at 52° to its shortest bond (to S)", "isotope": "51V", "quadrupole_coupling_size_MHz": 5.47, "highest_NQR_line_MHz": 1.15}, "S1": {"Vzz_1e21_V_per_m2": 1.59, "asymmetry": 0.78, "isotope": "33S", "quadrupole_coupling_size_MHz": 2.67, "highest_NQR_line_MHz": 1.46}, "S2": {"Vzz_1e21_V_per_m2": -1.62, "asymmetry": 0.28, "isotope": "33S", "quadrupole_coupling_size_MHz": 2.72, "highest_NQR_line_MHz": 1.38}, "S3": {"Vzz_1e21_V_per_m2": 1.34, "asymmetry": 0.66, "isotope": "33S", "quadrupole_coupling_size_MHz": 2.25, "highest_NQR_line_MHz": 1.21}}}, "structure": {"cell": {"a": 8.629, "b": 6.606, "c": 12.123}, "sites": [["Sr", "4c", 0.0221, 0.25, 0.1742], ["Sr", "4c", 0.3756, 0.25, 0.9329], ["V", "4c", 0.2795, 0.25, 0.573], ["S", "4c", 0.0331, 0.25, 0.9161], ["S", "4c", 0.1907, 0.25, 0.4024], ["S", "8d", 0.1684, 0.508, 0.6518]], "relaxed_in": "r²SCAN", "starting_structure": "a calculated one from the Open Quantum Materials Database"}, "ground_state": {"method": "r²SCAN", "program": "dft", "energy_above_hull_meV_per_atom": 75, "magnetic_order": "ferromagnetic"}, "notes_on_the_results": {"notes": ["By Löwdin's projections, V's d orbitals hold 3.71 electrons, and dxy + dx²−y² − (dxz + dyz)/2 − dz² is +0.32, with z along the axis of Vzz. These counts move charge from anions to cations, so they compare only between sites with like neighbours, and to about 0.03 electron. A positive imbalance makes Vzz more positive, but uneven p orbitals, which aren't counted, often outweigh it.", "At Sr1, Sr2, S1, S2 and S3, a coarser mesh of k-points may change the gradient by up to a quarter, or by 0.04 × 10²¹ V/m² where it is small.", "Where the asymmetry is near 1, Vzz's sign and axis say little.", "The remaining notes are on the crystal's structure and ground state.", "The ground state's Fermi level lies about 0.4 eV above a gap of about 1.0 eV, with 4 electrons between them for every 28 atoms."]}, "run_times": {"this_property": ["r²SCAN single point with electric field gradients, 2 runs (28 atoms, spin-polarised): 65 s (80 k-points) and 1.8 min (144 k-points) on 16 vCPUs (Intel Xeon).", "r²SCAN single point (28 atoms, 128 k-points, spin-polarised): 2.3 min on 16 vCPUs (Intel Xeon).", "Together these used 83 vCPU-minutes."]}}